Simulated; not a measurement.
{"formula": "MgAl2O4", "space_group": "Fd-3m", "property": "sound speeds, the Debye temperature, and rough estimates of the thermal conductivity", "method": {"name": "Christoffel's equation for sound, starting from the crystal as relaxed in rev-vdW-DF2", "program": "VASP 6.6.1", "run_in": "rev-vdW-DF2", "by_quantity": ["Debye temperature, longitudinal speed of sound, transverse speed of sound: rev-vdW-DF2, from the elastic constants"], "in_general": "The elastic constants, from strained cells in the ground state's own method, give the speeds and the Debye temperature. Cahill's model gives the conductivity of a glass, and Slack's formula a rough one for the crystal, with no scattering calculated and the anharmonicity guessed from Poisson's ratio. In our test on 51 measured crystals, with r²SCAN's elastic constants, Slack's was typically off by a factor of 2.6, either way. The ground state's own program gives the stresses. Our own scripts fit the elastic constants to them, and apply the published formulas."}, "values": {"longitudinal_sound_speed_of_a_polycrystal_in_km/s": 9.54, "shear_sound_speed_of_a_polycrystal_in_km/s": 5.32, "Debye_mean_of_the_sound_speeds_in_km/s": 5.84, "highest_sound_speed_in_any_direction_in_km/s": 10.38, "lowest_sound_speed_in_any_direction_in_km/s": 4.05, "acoustic_impedance_of_a_polycrystal_in_MRayl": 33.5, "Debye_temperature_from_the_elastic_constants_in_K": 817, "least_lattice_thermal_conductivity_at_300_K_by_Cahill's_model_in_W/(m_K)": 1.64, "lattice_thermal_conductivity_at_300_K_by_Slack's_formula_in_W/(m_K)": 16.2}, "structure": {"origin_choice": 2, "cell": {"a": 8.132}, "sites": [["Mg", "8a", 0.125, 0.125, 0.125], ["Al", "16d", 0.5, 0.5, 0.5], ["O", "32e", 0.2635, 0.2635, 0.2635]], "relaxed_in": "rev-vdW-DF2", "starting_structure": "a measured one from the Crystallography Open Database"}, "notes_on_the_results": {"notes": ["Sound, from the elastic constants by VASP's rev-vdW-DF2: in a polycrystal 9.54 km/s lengthwise and 5.32 in shear, from a bulk modulus of 187 GPa, a shear modulus of 99.6 GPa and a density of 3.51 g/cm³. Its acoustic impedance is 33.5 MRayl.", "The three waves' speeds in km/s are 8.67, 6.40 and 6.40 along a. Over all directions they range from 4.05 to 10.38.", "Debye temperature: 817 K, from a mean speed of 5.84 km/s, which is over the single crystal's directions and weights the slowest waves most.", "Cahill's model gives 1.64 W/(m K) at 300 K for the conductivity that its lattice would have as a glass, which is roughly the least that it could have.", "Slack's formula gives 16 W/(m K) at 300 K, for 14 atoms in the primitive cell and a Grüneisen parameter of 1.62, which is only guessed from Poisson's ratio, 0.27. No scattering of phonons was calculated."]}, "run_times": {"this_calculation": ["The learned potential PET-OMat, finite-difference Hessian to precondition DFT's relaxation, 3 runs (14 atoms): 7 to 15 s each on 4 vCPUs, summing to 37 s.", "VASP, rev-vdW-DF2 relaxation in a fixed cell for the elastic constants, 3 runs (14 atoms, 5×5×5 k-mesh): from 25 s (1 step) to 2.3 min (3 steps) on 16 vCPUs, summing to 4.8 min.", "Together these used 80 vCPU-minutes."]}}